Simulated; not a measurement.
{"formula": "GaAl3As4", "space_group": "P-43m", "property": "point defect", "of": {"defect": "Fe on Ga's site"}, "method": {"name": "r²SCAN supercell at one k-point, searched from several starting structures in PBEsol, corrected for its size, and set against HSE06's band edges", "program": "VASP 6.6.1, with our DFT code for the band edges and the permittivity, and pydefect 0.10.1 for the correction", "known_error": "Twenty-nine levels of Ti to Cu, nearly all in tetrahedral semiconductors, were 0.2 eV from measured ones on average, but both in gaps of over 3.5 eV were 0.8 too high; formation energies were 0.5 eV off for Schottky and Frenkel pairs, nearly all in halides, and a like calculation of neutral oxygen vacancies was 0.8 eV off."}, "notes": ["Where Fe has a partly filled d or f shell, its levels are less sure, since r²SCAN misplaces such a shell.", "The remaining notes are on the crystal's structure and ground state.", "The gap in r²SCAN is typically 20 to 30% too narrow, by our tests."], "caution": "Some of these results are doubtful; see the notes after them.", "structure": {"cell": {"a": 5.677}, "sites": [["Ga", "1a", 0, 0, 0], ["Al", "3c", 0, 0.5, 0.5], ["As", "4e", 0.2504, 0.2504, 0.2504]], "relaxed_in": "r²SCAN", "starting_structure": "an ordered model of a disordered alloy, made by putting other elements into a structure from the Materials Project or the Crystallography Open Database and relaxing it with the learned potential PET-OMat"}, "values": {"host_band_gap_eV": 1.9, "stable_charges": [0, -1], "transition_levels": [{"charges": "0/-1", "above_valence_band_eV": 1.04, "below_conduction_band_eV": 0.85}], "formation_energy_with_fermi_level_at_valence_band_top_eV": {"+2": 1.92, "+1": 1.26, "0": 1.03, "-1": 2.08, "-2": 4.34}, "formation_energy_with_fermi_level_in_mid_gap_eV": 1.03, "growth_for_these_energies": {"favours_the_defect": "most", "chemical_potentials_from_elements_at_0_K_eV": {"Fe": -0.02, "Ga": -0.71}, "in_equilibrium_with": ["solid AlAs from the Materials Project", "solid FeAs from the Materials Project"]}, "unpaired_electrons": {"0": 5, "-1": 4}, "capture_of_a_carrier": {"charge_before": -1, "captures": "hole", "zero_phonon_line_eV": 1.05, "relaxation_energy_eV": 0.08, "mean_phonon_energy_meV": null, "huang_rhys_factor": null, "classical_barrier_to_nonradiative_capture_eV": null, "emission_peak_if_radiative_eV": 0.96, "emission_width_at_300_K_eV": 0.15}}, "ground_state": {"method": "r²SCAN", "program": "our DFT code", "energy_above_hull_meV_per_atom": 3, "magnetic_order": "none"}, "notes_on_the_results": {"notes": ["Charges from +3 to −3 were calculated, in a supercell of 48 atoms whose images lie 9.8 Å apart. There, at one mean-value k-point, away from Γ, VASP relaxed 31 defect structures with PBEsol, and then, with r²SCAN, the best at each charge that the defect held. A relaxation stops, often at its first step in the second functional, once it is predicted to gain under 4 meV more in the first or 8 meV in the second, and that gain is counted. One that runs out of steps may have up to 50 meV left. The size correction (after Kumagai and Oba) uses a static permittivity of 11.0.", "Aligned by the mean electrostatic potential, HSE06's valence-band top lies 0.21 eV below r²SCAN's, and its conduction-band bottom 0.18 eV above r²SCAN's, whose gap is 1.51 eV with the supercell's settings. Unless it is said below, a deep level stays put while those edges move, so its depth changes by that edge's shift.", "No positive state was found to be stable in the gap (though the crossing (+1/0) lies only 0.23 eV inside the valence band).", "At a charge of −1, with four unpaired electrons and 95% of the atoms' spin on one Fe, it has 4 As at 2.45 Å, where Ga had 4 As at 2.46 Å. At a charge of 0, with five unpaired electrons and 87% of the atoms' spin on one Fe, it has 4 As at 2.44 Å, where Ga had 4 As at 2.46 Å.", "These energies put the crystal 3 meV per atom above its competing phases of other formulas, which is within the functional's error, so it is taken as level with them, which narrows the chemical potentials' range or fixes them.", "At a charge of −1 the defect can capture a hole from the valence-band top, which frees 1.05 eV. The atoms then move, by 0.8 amu^½ Å in mass-weighted distance, and give 0.08 eV to phonons, so the emission peaks at 0.96 eV. Of that relaxation, 0.04 eV is the correction for the cell's size, mostly for the ions' polarisation beyond it. The motion and its forces are only those within the cell. They relax too little within the cell for the phonons' energy to be told from noise, but by a classical estimate the band is 0.15 eV wide at half its height at 300 K. As it came, that energy is 41 meV, for a Huang–Rhys factor of 2.0, which is only for information. The two states' parabolas cross 2.8 eV up, which is the classical barrier to capture without light. Any error in HSE06's gap passes into these energies. This isn't the light of a transition within Fe's own d or f shells, which wasn't calculated. With so little relaxation the barrier can't be told from noise either. In our tests in GaN, this method's emission peaks were 0.15 to 0.9 eV too low.", "With the Fermi level at the valence-band top, the formation energy is 2.97 eV at a charge of +3. By these runs that charge is never stable, and in a larger cell the defect may not keep it.", "At a charge of +2, where it isn't stable, the last carriers may be the band's own, which only so small a cell holds near the defect. Only the nearest neighbours are listed, so longer bonds may be left out."]}, "run_times": {"this_property": ["Our DFT code, r²SCAN single point (8 atoms, 54 k-points): 6 s on 4 vCPUs (AMD EPYC).", "Our DFT code, HSE06 single point with band energies (8 atoms, 54 k-points, bands at 1 k-point): 14 s on 16 vCPUs (AMD EPYC).", "Our DFT code, r²SCAN single point with band energies (8 atoms, 5×5×5 k-mesh, bands at 4 k-points): 4 s on 4 vCPUs (AMD EPYC).", "Our DFT code, r²SCAN DFPT Γ-point phonons, permittivity and Born charges with their ground state (8 atoms, 5×5×5 k-mesh, 5×5×5 k-mesh for the density and further k-points of its own for the field's response): 24 s on 16 vCPUs (AMD EPYC).", "pydefect, finite-size charge corrections, 34 runs: 2 to 3 s each on 4 vCPUs (AMD EPYC), summing to 75 s.", "Its runs, timed or not, include those on the perfect crystal, and any on an element, but not those behind its hull of competing phases."]}}